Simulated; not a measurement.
{"reaction": "[WBr5]2 → 2 WBr5", "what": "Splitting the dimer of tungsten pentabromide, in the gas", "about": "Each species is calculated as one uncharged molecule in vacuum, in its lowest form found, whatever its form in a real solid, liquid or vapour. Molecules are chosen to fill series, and some have never been made.", "series": ["Splitting the dimer of MBr5, in the gas", "Splitting the dimer of WZ5, in the gas"], "method": {"program": "The DFT code, in Gaussian basis sets, with all electrons and scalar relativity (X2C).", "structures": "Shapes, conformers and spins were searched with the learned potential OrbMol-v2. The lowest few of each spin were then relaxed in PBE0-D3(BJ), which also gave the harmonic vibrations. That used x2c-TZVPPall on C and H, and the energies' basis on other atoms.", "energies": "Single points on those structures, each with a search for lower electronic states, in x2c-TZVPPall (quadruple zeta from K on) with added diffuse functions, and with no counterpoise correction. Open shells are unrestricted, and so is a singlet where that lowers it. Each species has the spin that is lowest in ωB97M-V, which is the main method. ωB97M(2) is a double hybrid. Its second-order term can fail badly for a partly filled d shell, above all in the first row.", "thermal_terms": "An ideal gas at 1 bar, of rigid rotors with PBE0-D3(BJ)'s unscaled harmonic vibrations. The entropy of modes under about 100 cm⁻¹ is damped by Grimme's formula. Only one conformer counts, so entropies and free energies of floppy molecules are rough. All the methods share these terms, and the spin–orbit shift.", "charges_and_bond_orders": "Intrinsic charges and spin populations come from the DFT code's own form of intrinsic atomic orbitals, and bond orders are Wiberg–Mayer indices in similar orbitals.", "spin_orbit_coupling": "Its shift is that of self-consistent two-component PBE0, in a triple-zeta basis with spin–orbit core potentials on heavy atoms. A light degenerate radical has its first-order lowering instead, and a free F, Cl or Br atom has its hydride's shift plus that lowering (an atom's from the DFT code's built-in PBE atom)."}, "check_against_measurements": "This reaction counts as unchecked, as the check had too few cases like it. On 20 measured enthalpies of splitting dimers (halides of Li, Na, K, Al, Ga, In, Sn and Fe, and Al2Me6), ωB97M-V is off by a mean of 5 kJ/mol (3.1%), and passes the marks that were set beforehand.", "check_of_the_search": "Of 139 random reactions that were searched again, with 2.5 times the effort and other random starts, 0 of 263 species and 2 of 32 saddles came out over 4 kJ/mol lower. The largest fall in a barrier was 41 kJ/mol (13%). The reaction enthalpies moved by a mean of 0.1 kJ/mol (0.04%). That leaves out 1 whose repeat hadn't ended.", "doubts": ["Some of these results are doubtful; see the notes after them."], "products_less_reactants": {"enthalpy_at_298_K_kJ_per_mol": {"ωB97M-V": 57.5, "PBE0-D3(BJ)": 65.9, "r²SCAN-D4": 49.4, "ωB97M(2)": 77.8}, "agreement": "The 4 values agree on its sign. They span 28 kJ/mol, or 49% of ωB97M-V's.", "its_parts_kJ_per_mol": {"ωB97M-V electronic energy": 73.2, "spin–orbit shift": -10.8, "PBE0-D3(BJ) zero-point energy": -2.4, "heating to 298 K": -2.4}, "PBE0-D3(BJ)_entropy_at_298_K_J_per_mol_K": 203, "ωB97M-V_Gibbs_energy_at_1_bar_kJ_per_mol": {"298 K": -3, "500 K": -47, "700 K": -90}, "D3(BJ)_dispersion's_part_of_PBE0's_value_kJ_per_mol": 50.0}, "ceilings_on_the_rate": {"method": "A rough ceiling, as no path was searched: the equilibrium constant, times the rate at which the two products would rejoin if every collision of hard spheres 5 Å across did so, and at most kT/h. A barrier to rejoining, a change of spin or the need to line up makes the real rate lower, perhaps by powers of ten. It's the forward rate alone, in the high-pressure limit, so a small molecule at a reactor's pressure can be far slower, and a surface far faster. The rates aren't checked against measurements, and an error of 10 kJ/mol changes one 8-fold at 300 °C. The methods share their entropies, whose error can be tenfold too, and isn't in the spread.", "200 °C": {"log10_of_the_rate_per_s": {"ωB97M-V": 13.0, "PBE0-D3(BJ)": 12.7, "r²SCAN-D4": 13.0, "ωB97M(2)": 11.3}, "spread_across_methods_in_powers_of_ten": 1.6, "at the cap that kT/h sets": ["ωB97M-V", "r²SCAN-D4"]}, "300 °C": {"log10_of_the_rate_per_s": {"ωB97M-V": 13.1, "PBE0-D3(BJ)": 13.1, "r²SCAN-D4": 13.1, "ωB97M(2)": 12.9}, "spread_across_methods_in_powers_of_ten": 0.2, "at the cap that kT/h sets": ["ωB97M-V", "PBE0-D3(BJ)", "r²SCAN-D4"]}, "400 °C": "In every method it's at the cap that kT/h sets, 10^13.1 per s, so the energies don't limit it."}, "species": [{"species": "[WBr5]2", "name": "tungsten pentabromide dimer", "formula": "Br10W2", "spin": "triplet", "⟨S²⟩_in_ωB97M-V": 2.015, "spins_tried": ["singlet", "triplet"], "electronic_energies_of_other_low_spins_over_this_one_kJ_per_mol": {"broken-symmetry singlet (a mixture of spins, with ⟨S²⟩ = 1.01 in ωB97M-V)": {"ωB97M-V": 0.9, "PBE0-D3(BJ)": 1.1, "r²SCAN-D4": 1.3, "ωB97M(2)": 0.8}}, "starts_relaxed": {"by the learned potential": 54, "by DFT, until clearly higher": 7}, "in_PBE0-D3(BJ)": {"bonds_to_the_centre": [{"ligand": "Br", "count": 8, "distances_Å": {"W–Br": 2.415}, "bond_order": 1.03, "relaxed_force_constant_N_per_m": 188, "ligand's_intrinsic_charge_e": -0.17}, {"ligand": "Br", "count": 2, "binds": "bridging", "distances_Å": {"W–Br": [2.664, 2.664]}, "sum_of_those_bonds'_orders": 0.93, "ligand's_intrinsic_charge_e": -0.26}], "angles_degrees": {"Br–W–Br": [83, 86, 91, 94, 96, 169, 174]}, "distance_between_the_centres_Å": 3.995, "bond_order_between_the_centres": 0.0, "centre's_charge_e": {"intrinsic": 1.01, "Bader": 2.0}, "centre's_intrinsic_spin_population": 0.9, "dipole_moment_D": 0.0, "highest_filled_level_eV": -7.01, "orbital_gap_eV": 2.23, "zero_point_energy_kJ_per_mol": 24.8, "entropy_at_298_K_J_per_mol_K": 702, "strongest_harmonic_infrared_bands_[cm⁻¹,km/mol]": [[104, 11], [156, 33], [229, 56], [256, 177], [273, 138]], "atoms_Å": "W 0.000 0.000 0.000; Br 1.568 1.303 1.294; Br -1.687 2.028 0.371; Br -1.886 -1.156 -0.969; Br 0.714 0.936 -2.107; Br 1.442 -1.933 -0.101; W -2.656 1.227 2.720; Br -4.224 -0.075 1.426; Br -0.969 -0.801 2.349; Br -0.771 2.383 3.689; Br -3.371 0.291 4.827; Br -4.099 3.160 2.821"}}, {"species": "WBr5", "name": "tungsten pentabromide", "formula": "Br5W", "spin": "doublet", "⟨S²⟩_in_ωB97M-V": 0.757, "starts_relaxed": {"by the learned potential": 16, "by DFT, until clearly higher": 6}, "in_PBE0-D3(BJ)": {"bonds_to_the_centre": [{"ligand": "Br", "count": 1, "distances_Å": {"W–Br": 2.366}, "bond_order": 1.11, "relaxed_force_constant_N_per_m": 199, "ligand's_intrinsic_charge_e": -0.13}, {"ligand": "Br", "count": 2, "distances_Å": {"W–Br": 2.452}, "bond_order": 0.91, "relaxed_force_constant_N_per_m": 181, "ligand's_intrinsic_charge_e": -0.28}, {"ligand": "Br", "count": 2, "distances_Å": {"W–Br": 2.388}, "bond_order": 1.06, "relaxed_force_constant_N_per_m": 209, "ligand's_intrinsic_charge_e": -0.17}], "angles_degrees": {"Br–W–Br": [89, 92, 118, 121, 175]}, "centre's_charge_e": {"intrinsic": 1.03, "Bader": 1.96}, "centre's_intrinsic_spin_population": 0.89, "dipole_moment_D": 0.82, "highest_filled_level_eV": -6.82, "orbital_gap_eV": 2.2, "zero_point_energy_kJ_per_mol": 11.2, "entropy_at_298_K_J_per_mol_K": 453, "strongest_harmonic_infrared_bands_[cm⁻¹,km/mol]": [[116, 2], [254, 92], [276, 72], [290, 49]], "atoms_Å": "W 0.000 0.000 0.000; Br -1.453 -1.838 0.332; Br -1.418 1.487 1.338; Br 1.536 -1.338 -1.366; Br -0.294 1.471 -1.858; Br 1.795 0.425 1.517"}}], "notes_on_the_results": {"doubts": ["In ωB97M-V the broken-symmetry singlet (a mixture of spins, with ⟨S²⟩ = 1.01 in ωB97M-V) of [WBr5]2 is only 1 kJ/mol higher, which is too little to be sure of its spin.", "WBr5 has a degenerate ground state, whose spin–orbit lowering (about 14 kJ/mol to first order) is treated only roughly, and may be missed in part or wholly. Every method shares that error."], "remarks": ["The dimer is bridged by 2 Br."]}, "run_times": ["search over shapes, conformers and spins, with the learned potential OrbMol-v2, 2 runs (6 to 12 atoms): 17 to 119 s each on 4 vCPUs (AMD EPYC).", "PBE0-D3(BJ) relaxations and vibrations, in the DFT code (12 atoms): 1,466 s on one H200.", "single points in four functionals, with PBE0's charges and bond orders, in the DFT code, 2 runs (12 atoms): 1,550 to 1,683 s each on 16 vCPUs (AMD EPYC).", "PBE0-D3(BJ) relaxations and vibrations, in the DFT code (6 atoms): 3,363 s on 8 vCPUs (AMD EPYC).", "single points in four functionals, with PBE0's charges and bond orders, in the DFT code (6 atoms): 310 s on 8 vCPUs (AMD EPYC).", "PBE0 single points without and with spin–orbit coupling, in the DFT code (12 atoms): 385 s on 16 vCPUs (AMD EPYC).", "PBE0 single points without and with spin–orbit coupling, in the DFT code (6 atoms): 130 s on 8 vCPUs (AMD EPYC)."]}